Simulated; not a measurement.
{"formula": "Ba3SiS5", "space_group": "Pnma", "property": "band gap under pressure", "method": {"name": "r²SCAN+rVV10, from cells of slightly less and more volume with the shape and atoms relaxed, at 0 K", "program": "dft", "known_error": "In our tests of r²SCAN on nine mostly stiff crystals without moments, the gap's dE/d ln V was on average 1.0 eV from the measured one and its dE/dP 7 meV per GPa, though a soft crystal's error per GPa can be many times that."}, "notes": ["The remaining notes are on the crystal's structure and ground state.", "The gap in r²SCAN+rVV10 is typically 20 to 30% too narrow, by our tests."], "caution": "Some of these results are doubtful; see the notes after them.", "structure": {"cell": {"a": 11.941, "b": 9.478, "c": 8.545}, "sites": [["Ba", "4c", 0.0225, 0.25, 0.1128], ["Ba", "8d", 0.1815, 0.0193, 0.5763], ["Si", "4c", 0.4024, 0.25, 0.8062], ["S", "4c", 0.2266, 0.25, 0.8497], ["S", "4c", 0.2664, 0.25, 0.3178], ["S", "4c", 0.4946, 0.25, 0.0161], ["S", "8d", 0.0554, 0.5644, 0.1851]], "relaxed_in": "r²SCAN+rVV10", "starting_structure": "a measured one from the Crystallography Open Database"}, "values": {"gap_slope_with_pressure_meV_per_GPa": -1.8, "gap_slope_with_log_volume_eV": 0.08, "least_direct_gap_slope_with_log_volume_eV": 0.08, "hydrostatic_bulk_modulus_GPa": 45.1}, "ground_state": {"method": "r²SCAN+rVV10", "program": "dft", "energy_above_hull_meV_per_atom": 0, "band_gap_eV": 3.21, "magnetic_order": "none"}, "notes_on_the_results": {"notes": ["With 2% less and more volume (steps of 0.02 in ln V), and the shape and atoms relaxed, the pressure changes by +0.95 and −0.86 GPa, which is a bulk modulus of 45.1 GPa. Each 1% of volume changes a by 0.41%, b by 0.20% and c by 0.39%.", "The r²SCAN+rVV10 gap changes by −2 meV when squeezed and by +1 meV when stretched, so dE/d ln V is 0.08 eV and dE/dP is −1.8 meV per GPa.", "The gap stays direct, so the least direct gap has nearly the same slope.", "A slope of under 1 eV in the volume is within the method's error, so even its sign is unsure."]}, "run_times": {"this_property": ["r²SCAN+rVV10 relaxation in a fixed cell, 6 runs (36 atoms, 54 k-points): from 20 s (1 step) to 54 s (5 steps) on 16 vCPUs (AMD EPYC), summing to 4.2 min.", "r²SCAN+rVV10 single point with band energies, 3 runs (36 atoms, 12 k-points, bands at 20 k-points): 16 to 22 s each on 16 vCPUs (AMD EPYC), summing to 59 s.", "Together these used 82 vCPU-minutes."]}}